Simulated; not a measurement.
{"formula": "BaFe2AmO5", "space_group": "P4/mmm", "property": "orbital make-up of the electronic states", "method": {"name": "r²SCAN+U (U = 2.5 eV on Fe), with Löwdin's projections of the states", "program": "our DFT code", "known_error": "In our tests on eleven compounds of Cr to Ni, VASP's U, which acts on other orbitals than our DFT code's, gave the d states 1 to 9 points more of the valence edge, in one made the lowest empty state another band's, and moved the d states' centre up by up to 0.4 eV and the anion's p down by up to 0.6 in the five where those were compared, while another choice of orbitals often changes a share by 10 to 60% of itself."}, "notes": ["Our DFT code projects the states on free atoms' orbitals, made orthogonal by Löwdin's method, and our own script averages over energy, so counts and shares are approximate.", "A shell's centre is the mean energy of the middle 80% of its filled states, over all its element's atoms, and its marks are the means around their 10% and 90% points. Its count includes its share of the bonds, so a formally empty shell has one too.", "What a shell has below the lowest energy that is counted, as in the 2s bands of N, O and F, is left out, so its count can be short.", "Energies are from the Fermi level, and states are counted down to −12 eV, or −17 for Ba 5p. A shell may have gaps between its marks, so its centre is a mean and needn't be a level. Weight in a distant band can pull a mark far out, and the centre too.", "The U lowers the filled states of the shell that it acts on and raises the empty ones, so these figures depend on its size.", "In reality the 5f states of Am are much changed by spin–orbit coupling and by correlation, which are left out, so their figures are only a rough guide.", "Densities of states are of both spins, and are converged to about 5%, except beside narrow peaks and in dips. Those at the Fermi level are averaged over about 0.1 eV, so beside a steep edge they take in its tail.", "The rest of the states lies in shells that aren't named, such as most elements' outer s, or in no orbital, as between the atoms. Most metals' empty p shells aren't projected on, so their neighbours' counts and shares take in part of that weight.", "The empty d shell of Ba is projected on for the shares, and not for the counts.", "The d shells of Ba and Am are wide enough to take in part of the neighbours' states, so their weight in the filled states and at the Fermi level can be too high.", "These states are calculated without spin–orbit coupling, which would split Ba 5p.", "The remaining notes are on the crystal's structure and ground state.", "Nearly all the compounds of Am from which the hull is built are copies of like elements' compounds, so a missing competing phase is likelier than usual.", "A partly filled 5f shell has several states in r²SCAN, and a calculation can end in one that is up to 0.1 eV per atom above the lowest, with another gap and another ranking of the magnetic orders. In our tests against measurement, r²SCAN bound trivalent americium too weakly, by about 0.8 eV for each Am atom, and tetravalent by 0.4. So it can make americium divalent where it really isn't.", "The ground state's moments on americium are the spins alone, without the orbital moments that spin–orbit coupling brings. In trivalent americium, the usual kind, the orbital moment cancels the spin, so americium may really have no moment.", "r²SCAN puts the filled 5f levels of americium too high and the empty ones too low, which can close a gap.", "r²SCAN+U can choose the wrong magnetic order, or give one to a crystal that really has none."], "caution": "The crystal's structure or ground state is in some doubt; see the notes after the results.", "structure": {"cell": {"a": 3.965, "c": 7.608}, "sites": [["Ba", "1a", 0, 0, 0], ["Fe", "2h", 0.5, 0.5, 0.2657], ["Am", "1b", 0, 0, 0.5], ["O", "1c", 0.5, 0.5, 0], ["O", "4i", 0, 0.5, 0.3057]], "relaxed_in": "r²SCAN+U (U = 2.5 eV on Fe)", "starting_structure": "a calculated one, made by putting other elements into a structure from the Materials Project or the Crystallography Open Database, with its cell estimated from like compounds, by learned potentials and a fit to DFT's volumes"}, "values": {"filled_shells": {"Ba 5p": {"electrons_per_atom": 5.9, "centre_eV": -13.2, "lower_mark_eV": -13.5, "upper_mark_eV": -12.3}, "Fe 3d": {"electrons_per_atom": 5.9, "centre_eV": -6.18, "lower_mark_eV": -7.8, "upper_mark_eV": -2.2}, "Am 6d": {"electrons_per_atom": 1.3, "centre_eV": -5.13, "lower_mark_eV": -7.4, "upper_mark_eV": -2.7}, "Am 5f": {"electrons_per_atom": 6.3, "centre_eV": -1.27, "lower_mark_eV": -3.0, "upper_mark_eV": -0.7}, "O 2p": {"electrons_per_atom": 5.1, "centre_eV": -4.46, "lower_mark_eV": -7.0, "upper_mark_eV": -2.7}}, "states_at_the_fermi_level_per_eV_per_atom": 0.061, "mean_states_per_eV_per_atom_in_ranges_from_the_fermi_level": {"−1.5 to 0 eV": 0.47, "−0.3 to 0 eV": 0.08, "0 to 0.3 eV": 0.073, "0 to 1.5 eV": 0.24}, "shares_at_the_fermi_level_percent": {"Fe 3d": 71, "O 2p": 12, "Am 5f": 6, "Am 6d": 3, "the rest": 7}, "states_at_the_fermi_level_per_eV_per_atom_of_its_element": {"Ba 5d": 0.001, "Fe 3d": 0.2, "Am 6d": 0.019, "Am 5f": 0.033, "O 2p": 0.014}}, "ground_state": {"method": "r²SCAN+U", "program": "our DFT code", "energy_above_hull_meV_per_atom": 18, "magnetic_order": "antiferromagnetic"}, "notes_on_the_results": {"notes": ["Within 1.5 eV of the Fermi level the density of states, per eV and atom and averaged over about 0.1 eV, is highest (1.58) at −1.45 eV. It stays above half of that from −1.58 to −1.38 eV, which reaches beyond those 1.5 eV. Within 1.5 eV of the Fermi level it is lowest (0.032) at +0.05 eV.", "The remaining notes are on the crystal's structure and ground state.", "The crystal lies 18 meV per atom above another structure of this formula, one built by analogy with a form of BaNdFe₂O₅, in space group Pmma.", "The lowest calculated mixture of competing phases rests on the fitted energy of Fe, with which that metal's compounds are usually off by 0.1 eV for each of its atoms, and seldom by over 0.3. Alloys and other metal-rich compounds of Fe are left out in r²SCAN+U, and one of them might lower the mixture.", "In its magnetic order, a distortion strains the crystal by up to 0.2%, which is averaged out in the structure that is given.", "The electrons with a U may settle in several states, and this is the lowest that a search found in this cell.", "The crystal comes out as a metal with its U, which suits insulators: a U favours moments, and an order of charges or orbitals that would open a gap can be missed.", "Spin–orbit coupling takes the ground state's density of states at the Fermi level from 0.06 to 0.10 per eV per atom."]}, "run_times": {"this_property": ["Our DFT code, r²SCAN+U single point with density of states, 2 runs (18 atoms, 245 k-points, 1,296-point k-mesh for the density of states, spin-polarised): 73 to 83 s each on 16 vCPUs (AMD EPYC).", "Of these, the runs added for the analysis of the shells (methods run: r²SCAN+U) used 19 vCPU-minutes.", "Of these, the runs added for the analysis of the Fermi level (methods run: r²SCAN+U) used 22 vCPU-minutes.", "A calculation may also rest on runs that weren't added for it."]}}